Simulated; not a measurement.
{"formula": "BeS", "space_group": "R3m", "property": "Seebeck coefficient against doping and temperature", "of": {"carriers": "electrons"}, "method": {"name": "Boltzmann equation at a constant relaxation time, on HSE06's bands with spin–orbit coupling, as our own script fitted them to its levels and r²SCAN's", "program": "The DFT code and BoltzTraP2 26.3.1", "known_error": "In our only tests with gaps over 1 eV in r²SCAN, on three oxides and TiCoSb, whose gaps reach 2.2 eV, it fell short of all 14 measured coefficients, typically by a third."}, "notes": ["BoltzTraP2 interpolated the bands from 25 k-points that symmetry leaves distinct, and misses further points near the edges by about 13 meV.", "Each mass is that of one parabolic band with as many electrons and the same conductivity or Seebeck coefficient.", "While one sign of carrier conducts, the coefficient depends on how the relaxation time changes with energy, and not on its length. The second set of values has scattering in proportion to the density of states, which in doped crystals missed measurements by more, nearly always falling short, and sometimes had the wrong sign.", "Doping only moves the Fermi level in the static crystal's bands, which is crude at 10²¹ per cm³. Phonon drag and polarons are left out, and whether the crystal can be so doped or so heated isn't calculated.", "The remaining notes are on the crystal's structure and ground state.", "The gap in r²SCAN is typically 20 to 30% too narrow, by our tests."], "caution": "Some of these results are doubtful; see the notes after them.", "structure": {"cell": {"a": 3.442, "c": 168.762}, "sites": [["Be", "3a", 0, 0, 0], ["Be", "3a", 0, 0, 0.0334], ["Be", "3a", 0, 0, 0.0668], ["Be", "3a", 0, 0, 0.1168], ["Be", "3a", 0, 0, 0.1668], ["Be", "3a", 0, 0, 0.2167], ["Be", "3a", 0, 0, 0.2667], ["Be", "3a", 0, 0, 0.3167], ["Be", "3a", 0, 0, 0.3834], ["Be", "3a", 0, 0, 0.4335], ["Be", "3a", 0, 0, 0.4834], ["Be", "3a", 0, 0, 0.5334], ["Be", "3a", 0, 0, 0.5834], ["Be", "3a", 0, 0, 0.6334], ["Be", "3a", 0, 0, 0.6834], ["Be", "3a", 0, 0, 0.7501], ["Be", "3a", 0, 0, 0.8001], ["Be", "3a", 0, 0, 0.8501], ["Be", "3a", 0, 0, 0.9001], ["Be", "3a", 0, 0, 0.95], ["S", "3a", 0, 0, 0.0125], ["S", "3a", 0, 0, 0.0459], ["S", "3a", 0, 0, 0.0793], ["S", "3a", 0, 0, 0.1293], ["S", "3a", 0, 0, 0.1793], ["S", "3a", 0, 0, 0.2292], ["S", "3a", 0, 0, 0.2792], ["S", "3a", 0, 0, 0.3292], ["S", "3a", 0, 0, 0.396], ["S", "3a", 0, 0, 0.446], ["S", "3a", 0, 0, 0.4959], ["S", "3a", 0, 0, 0.5459], ["S", "3a", 0, 0, 0.5959], ["S", "3a", 0, 0, 0.6458], ["S", "3a", 0, 0, 0.6959], ["S", "3a", 0, 0, 0.7626], ["S", "3a", 0, 0, 0.8126], ["S", "3a", 0, 0, 0.8626], ["S", "3a", 0, 0, 0.9125], ["S", "3a", 0, 0, 0.9625]], "relaxed_in": "r²SCAN", "starting_structure": "a guess, made by putting other elements into another crystal's structure, and relaxing or resizing it with learned potentials"}, "values": {"seebeck_coefficient_microvolt_per_K": null}, "ground_state": {"method": "r²SCAN", "program": "dft", "energy_above_hull_meV_per_atom": 0, "magnetic_order": "none"}, "notes_on_the_results": {"notes": ["The interpolation misses further points near the edges by about 13 meV, which is more than our check allows. So the figures are only a guide, and aren't counted as this crystal's values.", "The bands are r²SCAN's, corrected by a fit to HSE06's own levels at 25 k-points. Near the edges the fit misses a point that is left out of it by about 6 meV, on average.", "The bands have a gap of 4.07 eV, against a gap of 3.57 eV in r²SCAN with spin–orbit coupling.", "Within 0.3 eV of their bottom, the conduction bands have minima at the zone-boundary point k = (0, 0.5, 1) (3 valleys), at the zone-boundary point k = (0.5, 0, 0.5) (3 valleys, 0.09 eV higher) and at the zone-boundary point k = (0, 0.5, 1) (3 valleys, 0.23 eV higher). Here k is in the reciprocal axes of the conventional cell. Valleys with a barrier of under 15 meV between them count as one.", "The values without an axis are for grains of all orientations side by side. It can conduct under 5% as well along c as it does at best, so the coefficient there is of little use.", "The highest power factor is sought among the dopings of 10¹⁷ to 10²¹ per cm³ that give the coefficient the carriers' own sign, and leave the Fermi level within 0.5 eV of the gap. At 300 K its coefficient is under 100 μV/K in size, so the carriers' own conduction of heat would leave a poor thermoelectric."]}, "run_times": {"this_property": ["r²SCAN+SOC single point with band energies, 3 runs (40 atoms, 49 k-points): from 37 s (bands at 5 k-points) to 2.7 min (bands at 49 k-points) on 16 vCPUs (Intel Xeon), summing to 5.0 min.", "Gaussian-process model of a hybrid's correction to the bands, 3 runs: 2 s each on 4 vCPUs (AMD EPYC), summing to 6 s.", "HSE06+SOC single point with band energies, 4 runs (40 atoms, 25 k-points, light settings): from 13 min (bands at 2 k-points) to 19 min (bands at 6 k-points) on 16 vCPUs (Intel Xeon), summing to 69 min.", "BoltzTraP2, band interpolation and Boltzmann transport (40 atoms, 106 bands, 25 irreducible k-points): 7 s on 4 vCPUs (AMD EPYC).", "BoltzTraP2, band interpolation and search for valleys (40 atoms, 106 bands, 25 irreducible k-points): 15 s on 4 vCPUs (AMD EPYC).", "Together these used 20 vCPU-hours."]}}